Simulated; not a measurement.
{"material": "amorphous SiO₂/largely crystalline HfO₂ with an oxide layer of 75% Ba and 25% V", "family": "dipole layers between amorphous silica and largely crystalline hafnia", "design": {"dopant": "V", "codopant": "Ba", "share": 75}, "added_cations_1e14_per_cm2": {"Ba": 5.44, "V": 1.81}, "method": "Learned potentials made this structure. NEP89 quenched the two films, and PET-MAD relaxed them, and then, with every mass set to 25 u, melted the middle of the stack at 5000 K, held it at 3200 K for 4.5 ps, cooled it to 1400 K in 9 ps and then to 100 K, and relaxed it. r²SCAN at 500 eV (PAW, Γ point, dipole correction) then relaxed it for up to 12 steps, towards 0.12 eV/Å. Atoms tagged 0 stayed where the potentials put them, and those tagged 2 moved as one body. The undoped stacks' and crystalline oxides' values were calculated beforehand in the DFT code, with the same PAW files. A threshold shift is the vacuum step of a blank, which is the same stack with a layer of HfO₂, less this stack's.", "check_against_measurements": "This method missed its check: for six elements, differences between mean shifts were 0.32 V off, where 0.25 was allowed and predicting no change gives 0.44. That supports a large change's direction, and not its size. The other quantities are unchecked. No measured shift was compared for Ba. No measured shift was compared for V.", "limits": "There is no silicon channel, gate metal or fixed charge, and the layer was put at the interface by hand. The potentials have no explicit long-range electrostatics. PET-MAD's energies favour large dipoles more than r²SCAN's do, so it probably exaggerates differences between layers. The slab's free faces can set its gap. The melt's height is fixed by an assumed volume for each oxide, which the added thickness mostly repeats.", "note": "This is one small glass. Its step scatters from glass to glass by 0.6 to 1.2 V, depending on the layer, so only the mean of many is a prediction. A state's shares are as the DFT code divides it among the atoms, and another division would give other shares.", "zero_of_the_shifts": "The blank only adds HfO₂ to HfO₂, which should shift nothing, yet its vacuum step lies 0.26 ± 0.05 V from that of the stack with no layer, for an unknown cause. So the zero of these shifts is unsure by about that much, and those from the blank were mostly more negative than the measured ones.", "threshold_shift_of_all_cells_V": {"mean": -1.229, "standard_error": 0.091, "cells": 128, "mean_from_the_stack_with_no_layer": -0.965}, "r2SCAN": {"vacuum_step_hafnia_less_silica_eV": 0.862, "slab_gap_eV": 2.826, "highest_filled_state_shares": {"O": 0.95, "Si": 0.0, "Hf": 0.05, "V": 0.0, "Ba": 0.0}, "lowest_empty_state_shares": {"O": 0.29, "Si": 0.0, "Hf": 0.06, "V": 0.65, "Ba": 0.01}, "threshold_shift_V": -2.542, "largest_force_left_eV_per_angstrom": 0.073, "dopants": {"Ba": {"effective_coordination_number": 6.23, "oxygen_bond_angstrom": 2.738, "share_of_its_oxygens_on_Si": 0.49, "share_of_its_oxygens_on_Hf": 0.57}, "V": {"effective_coordination_number": 3.86, "oxygen_bond_angstrom": 1.707, "share_of_its_oxygens_on_Si": 0.0, "share_of_its_oxygens_on_Hf": 0.75}}, "Si_O_Si_bridges": 43, "oxygens_on_one_Si": 10, "O_O_bonds": 0}, "structure_from_the_learned_potentials": {"cell_angstrom": [10.5, 10.5, 30.0], "elements": "O O Si O O Si O Si Si O O O Si O O O O O O O O O O Si O O O O O Si Si O Si Si O O O O Si O O O O Si Si O Si Si Si O O Si Si O Si O O O Si O O O Si O Si O O Si O O O Si O O Hf O O O Hf O Hf O O O O O O Hf O O Hf O O O O O Hf O Hf O Hf O Hf O Hf Hf O Hf Hf Hf O Hf O O Hf O O Hf O Hf O Hf O O O O O O O O Hf Hf O Hf O O O O Hf O Hf O O O V O O O O Ba Ba Ba O Ba V O Ba O O O Ba O O", "tags": "1011100100000111101111000110011001011110001000101000001011010010000110101212212112111221121111211222112222122221212121221122122111121112222112121111111111111111111", "positions_angstrom": [[8.74, 9.75, 10.783], [4.267, 9.809, 8.884], [2.868, 0.704, 12.274], [10.061, 3.19, 13.527], [1.735, 1.77, 12.794], [1.011, 0.326, 6.836], [6.202, 9.382, 6.963], [8.659, 0.422, 11.888], [4.406, 6.244, 7.305], [1.91, 1.123, 5.735], [3.037, 5.492, 7.696], [6.726, 3.792, 5.276], [10.164, 8.204, 6.724], [0.897, 6.087, 10.165], [8.466, 3.879, 11.523], [5.072, 8.966, 13.483], [9.962, 1.328, 11.642], [7.624, 4.59, 7.694], [2.15, 8.365, 10.082], [8.718, 10.275, 13.353], [4.274, 1.396, 12.217], [2.505, 0.397, 10.628], [8.337, 10.475, 7.954], [10.288, 6.881, 9.265], [7.386, 8.302, 9.002], [2.279, 3.919, 9.48], [7.796, 0.15, 15.778], [5.408, 3.419, 7.557], [9.9, 5.67, 8.259], [3.572, 8.91, 14.198], [8.393, 9.552, 14.829], [10.489, 1.35, 7.542], [3.357, 1.663, 6.262], [1.65, 4.75, 10.755], [8.288, 2.269, 6.622], [0.568, 3.636, 11.229], [2.592, 5.196, 11.931], [6.097, 6.385, 13.351], [8.006, 8.342, 10.492], [9.252, 4.658, 5.772], [2.946, 2.609, 7.543], [0.332, 9.541, 6.111], [3.55, 9.64, 15.649], [2.288, 4.052, 7.871], [7.985, 3.82, 6.304], [8.599, 2.178, 9.258], [7.842, 2.774, 10.563], [4.647, 9.438, 7.343], [2.605, 9.71, 9.464], [0.233, 6.815, 6.089], [1.908, 10.267, 8.061], [6.268, 4.406, 8.547], [8.918, 1.454, 7.86], [4.84, 5.424, 5.939], [0.392, 2.464, 12.311], [10.433, 8.205, 8.338], [3.023, 7.418, 14.102], [6.522, 3.615, 9.938], [7.622, 9.087, 7.617], [9.195, 7.229, 10.439], [4.16, 0.255, 6.49], [5.475, 5.844, 8.514], [8.894, 4.275, 13.054], [4.175, 7.852, 7.096], [10.364, 5.351, 6.727], [8.543, 8.26, 6.564], [1.026, 4.237, 6.87], [6.253, 7.954, 13.106], [6.862, 8.186, 11.608], [4.233, 2.712, 5.346], [7.413, 1.452, 11.438], [5.255, 3.833, 5.961], [4.394, 4.247, 17.181], [6.731, 0.789, 24.664], [2.494, 4.761, 18.051], [6.734, 4.288, 24.674], [1.48, 0.787, 24.665], [0.263, 4.269, 21.05], [2.775, 9.529, 24.296], [2.783, 3.653, 19.694], [6.793, 6.192, 20.637], [9.501, 2.536, 22.905], [5.431, 7.732, 21.044], [0.65, 5.711, 18.377], [1.132, 0.948, 15.876], [9.172, 7.788, 24.717], [6.779, 6.035, 22.712], [9.538, 9.22, 19.947], [7.163, 3.949, 17.591], [6.776, 9.538, 22.707], [10.23, 7.268, 16.901], [5.74, 9.095, 18.808], [2.888, 8.082, 20.692], [5.576, 4.274, 21.037], [6.78, 2.545, 22.71], [0.711, 9.794, 18.865], [7.788, 6.083, 14.729], [1.528, 6.033, 22.712], [2.778, 2.532, 24.298], [6.732, 7.79, 24.666], [10.273, 6.018, 20.142], [1.718, 3.789, 16.415], [8.027, 9.535, 24.291], [4.248, 9.531, 22.905], [0.114, 0.786, 23.191], [8.028, 2.534, 24.295], [9.221, 5.765, 16.065], [8.028, 6.035, 24.298], [2.776, 6.03, 24.3], [0.113, 7.785, 23.192], [3.921, 7.782, 24.722], [6.511, 9.569, 20.538], [3.926, 4.281, 24.724], [8.087, 0.061, 19.827], [5.362, 7.783, 23.195], [7.922, 7.995, 20.665], [4.25, 6.033, 22.912], [2.028, 9.822, 20.474], [1.479, 7.782, 24.668], [0.117, 4.286, 23.195], [5.468, 0.766, 21.127], [4.495, 2.518, 20.396], [9.172, 0.783, 24.716], [9.499, 9.537, 22.899], [3.579, 2.302, 14.973], [3.92, 0.777, 24.718], [1.53, 2.542, 22.711], [2.814, 1.185, 20.486], [5.824, 6.149, 18.852], [3.281, 6.506, 18.112], [2.019, 9.895, 17.089], [5.367, 4.285, 23.199], [9.422, 7.74, 18.6], [1.122, 2.474, 20.391], [8.457, 5.313, 20.044], [4.252, 2.535, 22.911], [1.526, 9.533, 22.708], [9.176, 4.284, 24.718], [5.362, 0.783, 23.192], [0.252, 0.616, 21.052], [4.186, 7.822, 19.25], [1.483, 4.285, 24.673], [3.222, 9.527, 18.64], [9.5, 6.035, 22.908], [2.395, 2.154, 16.098], [6.218, 5.928, 16.039], [3.059, 1.42, 17.462], [1.441, 8.105, 16.6], [10.485, 2.548, 18.862], [1.121, 7.598, 12.417], [3.995, 4.948, 14.103], [9.507, 2.899, 16.444], [9.253, 5.842, 13.187], [7.975, 2.648, 20.204], [5.909, 5.013, 17.465], [9.529, 8.595, 15.482], [5.553, 0.552, 16.994], [5.608, 2.217, 18.95], [7.715, 4.123, 14.166], [0.143, 7.851, 21.026], [4.52, 1.855, 9.909], [7.431, 8.253, 14.257], [2.652, 9.826, 13.123]]}, "structure_after_r2SCAN": {"cell_angstrom": [10.5, 10.5, 30.0], "elements": "O O Si O O Si O Si Si O O O Si O O O O O O O O O O Si O O O O O Si Si O Si Si O O O O Si O O O O Si Si O Si Si Si O O Si Si O Si O O O Si O O O Si O Si O O Si O O O Si O O Hf O O O Hf O Hf O O O O O O Hf O O Hf O O O O O Hf O Hf O Hf O Hf O Hf Hf O Hf Hf Hf O Hf O O Hf O O Hf O Hf O Hf O O O O O O O O Hf Hf O Hf O O O O Hf O Hf O O O V O O O O Ba Ba Ba O Ba V O Ba O O O Ba O O", "tags": "1011100100000111101111000110011001011110001000101000001011010010000110101212212112111221121111211222112222122221212121221122122111121112222112121111111111111111111", "positions_angstrom": [[8.816, 9.803, 10.695], [4.267, 9.809, 8.884], [2.827, 0.71, 12.24], [10.091, 3.291, 13.472], [1.765, 1.86, 12.716], [1.011, 0.326, 6.836], [6.202, 9.382, 6.963], [8.711, 0.444, 11.835], [4.406, 6.244, 7.305], [1.91, 1.123, 5.735], [3.037, 5.492, 7.696], [6.726, 3.792, 5.276], [10.164, 8.204, 6.724], [0.922, 6.108, 10.13], [8.458, 3.921, 11.516], [4.895, 8.951, 13.191], [9.987, 1.389, 11.61], [7.624, 4.59, 7.694], [2.143, 8.371, 10.068], [8.798, 10.248, 13.27], [4.284, 1.293, 12.192], [2.478, 0.423, 10.589], [8.337, 10.475, 7.954], [10.288, 6.881, 9.265], [7.386, 8.302, 9.002], [2.32, 3.931, 9.476], [8.032, 0.167, 15.767], [5.408, 3.419, 7.557], [9.9, 5.67, 8.259], [3.523, 8.964, 14.118], [8.384, 9.55, 14.73], [10.489, 1.35, 7.542], [3.357, 1.663, 6.262], [1.678, 4.782, 10.736], [8.288, 2.269, 6.622], [0.558, 3.689, 11.153], [2.615, 5.216, 11.915], [6.215, 6.46, 13.221], [8.048, 8.398, 10.469], [9.252, 4.658, 5.772], [2.946, 2.609, 7.543], [0.332, 9.541, 6.111], [3.644, 9.768, 15.513], [2.288, 4.052, 7.871], [7.985, 3.82, 6.304], [8.599, 2.178, 9.258], [7.862, 2.796, 10.571], [4.647, 9.438, 7.343], [2.602, 9.717, 9.465], [0.233, 6.815, 6.089], [1.908, 10.267, 8.061], [6.268, 4.406, 8.547], [8.918, 1.454, 7.86], [4.84, 5.424, 5.939], [0.406, 2.545, 12.266], [10.433, 8.205, 8.338], [2.984, 7.462, 14.123], [6.529, 3.616, 9.931], [7.622, 9.087, 7.617], [9.199, 7.247, 10.427], [4.16, 0.255, 6.49], [5.475, 5.844, 8.514], [8.918, 4.396, 13.028], [4.175, 7.852, 7.096], [10.364, 5.351, 6.727], [8.543, 8.26, 6.564], [1.026, 4.237, 6.87], [6.18, 8.031, 12.992], [6.881, 8.338, 11.548], [4.233, 2.712, 5.346], [7.438, 1.463, 11.433], [5.255, 3.833, 5.961], [4.554, 4.522, 16.947], [6.921, 1.067, 24.464], [2.694, 4.976, 17.86], [6.924, 4.566, 24.474], [1.67, 1.065, 24.464], [0.438, 4.534, 20.856], [2.966, 9.807, 24.095], [2.974, 3.91, 19.512], [6.933, 6.426, 20.454], [9.691, 2.815, 22.705], [5.606, 7.991, 20.835], [0.826, 5.92, 18.22], [1.229, 1.197, 15.68], [9.363, 8.067, 24.516], [6.969, 6.313, 22.512], [9.671, 9.473, 19.752], [7.32, 4.207, 17.477], [6.966, 9.816, 22.507], [10.418, 7.266, 16.824], [5.866, 9.371, 18.611], [3.079, 8.363, 20.515], [5.78, 4.546, 20.825], [6.97, 2.823, 22.51], [0.829, 10.058, 18.648], [8.03, 6.421, 14.664], [1.718, 6.311, 22.512], [2.968, 2.81, 24.098], [6.922, 8.068, 24.466], [10.432, 6.282, 20.008], [1.888, 4.046, 16.201], [8.218, 9.813, 24.091], [4.438, 9.809, 22.705], [0.304, 1.064, 22.991], [8.218, 2.813, 24.095], [9.401, 5.774, 15.961], [8.218, 6.314, 24.097], [2.967, 6.308, 24.1], [0.303, 8.063, 22.991], [4.111, 8.061, 24.522], [6.67, 9.83, 20.338], [4.116, 4.559, 24.524], [8.234, 0.325, 19.605], [5.552, 8.061, 22.994], [8.088, 8.271, 20.458], [4.44, 6.311, 22.712], [2.172, 10.073, 20.286], [1.67, 8.06, 24.467], [0.307, 4.564, 22.995], [5.667, 1.047, 20.921], [4.673, 2.764, 20.206], [9.363, 1.061, 24.516], [9.69, 9.815, 22.699], [3.709, 2.47, 14.798], [4.111, 1.056, 24.518], [1.72, 2.82, 22.511], [2.991, 1.423, 20.284], [5.941, 6.399, 18.666], [3.372, 6.766, 17.916], [2.06, 10.152, 16.925], [5.557, 4.563, 22.998], [9.595, 7.93, 18.424], [1.318, 2.74, 20.212], [8.622, 5.584, 19.882], [4.443, 2.813, 22.711], [1.716, 9.812, 22.508], [9.366, 4.562, 24.518], [5.552, 1.061, 22.992], [0.417, 0.882, 20.844], [4.327, 8.082, 19.049], [1.674, 4.563, 24.473], [3.323, 9.748, 18.416], [9.691, 6.314, 22.708], [2.505, 2.388, 15.912], [6.443, 6.238, 15.933], [3.144, 1.668, 17.288], [1.305, 8.486, 16.259], [10.704, 2.82, 18.672], [1.099, 7.574, 12.453], [4.162, 5.093, 14.092], [9.598, 3.097, 16.332], [9.37, 5.949, 13.05], [8.158, 2.901, 20.06], [6.081, 5.272, 17.303], [9.312, 8.254, 15.178], [5.644, 0.756, 16.8], [5.724, 2.473, 18.718], [7.795, 4.353, 14.169], [0.333, 8.142, 20.82], [4.586, 1.804, 9.938], [7.188, 8.5, 14.208], [2.515, 9.858, 13.092]]}, "run_times": ["melt and quench of 2 cells with the learned potential PET-MAD, 64 runs (163 atoms): 2,195 to 5,053 s each on 4 vCPUs (AMD EPYC, Intel Xeon).", "r²SCAN relaxation, 128 runs (163 atoms): 127 to 901 s each on 16 vCPUs (AMD EPYC, Intel Xeon).", "HSE06 single point, 4 runs (163 atoms): 440 to 866 s each on 16 vCPUs (AMD EPYC, Intel Xeon)."]}